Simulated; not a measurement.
{"material": "amorphous Ta₄₂Hf₃₀Sr₁₅Zr₁₃ oxide", "family": "amorphous high-κ oxides", "design": {"base": "Ta", "second": "Sr", "second_percent": 15, "third": "Zr", "third_percent": 13, "fourth": "Hf", "fourth_percent": 30, "nitrogen": 0}, "nominal_atomic_percent": {"Hf": 9.8, "O": 67.32, "Sr": 4.9, "Ta": 13.73, "Zr": 4.25}, "method": "One cell of this glass, which learned potentials quenched from the melt and DFT then relaxed. One cell's values scatter about the glass's. Springs kept the hot anions from pairing. So fast a quench leaves more disorder than a real glass has, and the composition may really crystallise or unmix. VASP then calculated the cells in r²SCAN+rVV10 at one k-point, without spin. A learned potential proposes how the ions follow a strain or a field, and directions in which it slides are pinned. That can leave one cell's modulus a fifth too high. The moduli are Voigt's averages, an upper bound. Neighbours are counted within 1.32 times the cation's usual distance to its three nearest anions, and their means are over the cations. The mean bond length averages each kind of bond's median. The formation energy is from the elements' crystals and molecules, with no correction. The electrons' responses are plain r²SCAN's. The spectrum is of independent electrons on a finer mesh, with the empty bands raised by HSE06's shift. Tauc's line is fitted where α is 30,000 to 200,000 per cm, and no gap is given where it ends well below the cells' lowest transitions. The index is at 633 nm, from ε∞ in a finite field, with that spectrum's dispersion.", "check_against_measurements": {"summary": "Against measurements on dense films and bulk glasses of oxides and oxynitrides, this method's mean error, and its root-mean-square error in a change, were: density 1% low and 5% (45 cases); Young's modulus 18% low and 21% (29 cases); index 1% high and 3% (34 cases); dielectric constant κ 3% low and 37% (76 cases); Tauc gap 13% low and 23% (31 cases, and 1 with no value). Over amorphous materials of all sorts, they were 1% high and 2% for 50 bond lengths, and 1% high and 13% for 53 coordination numbers. No formation energy or thermal conductivity was compared.", "properties": {"density": {"bar": "met", "least_change_taken_as_resolved": "12%"}, "Young's modulus": {"bar": "missed, with an error in a change of 21% (23% among films), against a bar of 11% and 64% for predicting no change", "least_change_taken_as_resolved": "26%"}, "refractive index": {"bar": "missed, with an error in a change of 4.1% among films, against a bar of 3.5% and 19% for predicting no change", "least_change_taken_as_resolved": "7%"}, "dielectric constant κ": {"bar": "missed, with an error in a change of 37% (45% among films), against a bar of 15% and 90% for predicting no change", "least_change_taken_as_resolved": "57%"}, "Tauc gap": {"bar": "missed, with an error in a change of 23%, against a bar of 9% and 39% for predicting no change", "least_change_taken_as_resolved": "26%"}, "mean bond length": {"bar": "missed, with an error in a change of 2.7% among films, against a bar of 2% and 22% for predicting no change", "least_change_taken_as_resolved": "4%"}, "mean coordination number": {"bar": "missed, with an error in a change of 13% (15% among films), against a bar of 10% and 69% for predicting no change", "least_change_taken_as_resolved": "17%"}}}, "atoms_in_the_cell": {"Hf": 10, "O": 70, "Sr": 5, "Ta": 14, "Zr": 5}, "density_g_per_cm3": 7.128, "youngs_modulus_gpa": 105.407, "mean_coordination": 6.235, "mean_bond_length_angstrom": 2.155, "formation_energy_ev_per_atom": -3.371, "bulk_modulus_gpa": 91.206, "shear_modulus_gpa": 40.312, "failures": [], "structure_from_the_learned_potential": {"cubic_cell_side_angstrom": 11.455, "positions_angstrom": {"Hf": [[5.208, 2.601, 4.592], [3.222, 9.085, 5.798], [8.045, 2.887, 2.822], [2.318, 1.011, 4.421], [7.191, 4.992, 5.883], [5.141, 3.707, 1.438], [3.904, 7.004, 0.084], [2.746, 9.302, 1.707], [4.257, 6.071, 6.346], [5.033, 0.49, 1.667]], "O": [[11.046, 0.033, 7.572], [3.286, 4.877, 7.726], [5.785, 10.973, 11.438], [8.872, 6.515, 10.402], [10.135, 3.19, 2.727], [8.071, 5.876, 4.299], [8.516, 0.927, 2.872], [7.008, 6.964, 0.888], [8.271, 2.972, 0.678], [1.459, 6.798, 8.886], [11.113, 3.595, 11.325], [0.585, 5.899, 0.096], [7.15, 8.879, 9.573], [11.002, 7.782, 3.231], [8.219, 9.693, 0.884], [9.449, 5.67, 1.471], [6.009, 1.141, 5.627], [2.29, 1.245, 8.1], [6.969, 4.663, 2.063], [5.269, 4.309, 5.787], [1.828, 10.584, 9.455], [8.368, 4.102, 9.824], [3.443, 7.302, 4.932], [4.792, 10.141, 5.672], [2.3, 9.359, 3.763], [2.468, 8.379, 10.971], [8.034, 6.863, 7.852], [8.291, 10.2, 4.763], [5.827, 4.484, 10.939], [5.343, 6.615, 3.356], [10.196, 0.968, 5.16], [1.252, 4.95, 2.931], [4.291, 7.858, 7.42], [7.289, 3.328, 4.62], [2.688, 7.256, 1.921], [6.103, 2.193, 2.587], [7.909, 8.319, 3.101], [4.177, 3.908, 3.233], [3.311, 2.363, 5.812], [9.612, 1.362, 9.671], [3.325, 11.106, 1.197], [9.596, 9.212, 7.158], [0.804, 9.4, 1.479], [0.956, 0.075, 3.286], [2.214, 11.093, 5.91], [0.916, 2.462, 4.054], [5.227, 7.427, 10.064], [4.01, 1.092, 3.507], [5.322, 11.448, 8.205], [4.289, 2.874, 8.857], [4.489, 2.113, 0.501], [1.752, 9.136, 7.452], [1.559, 3.525, 9.21], [4.109, 5.4, 1.272], [6.313, 10.731, 2.691], [10.875, 5.204, 8.764], [11.134, 8.818, 9.963], [8.186, 0.116, 7.156], [3.129, 5.392, 10.297], [0.907, 3.334, 6.624], [8.612, 4.38, 7.152], [10.132, 10.456, 2.794], [4.702, 8.609, 1.029], [5.765, 5.537, 8.255], [2.598, 5.079, 5.175], [6.168, 6.725, 6.136], [10.953, 5.273, 5.173], [6.696, 9.176, 7.116], [10.545, 1.024, 0.979], [11.15, 9.738, 5.198]], "Sr": [[9.118, 10.327, 9.256], [9.731, 7.457, 5.301], [3.916, 0.62, 10.051], [9.913, 2.314, 7.33], [10.23, 8.024, 0.746]], "Ta": [[1.394, 8.635, 9.444], [8.106, 10.301, 2.78], [9.821, 2.206, 11.274], [2.58, 3.076, 7.501], [0.939, 4.272, 4.823], [4.655, 4.603, 9.41], [9.573, 10.683, 6.05], [9.02, 5.496, 8.773], [1.046, 5.216, 9.844], [1.381, 11.11, 7.654], [7.065, 6.647, 2.832], [0.28, 9.463, 3.39], [6.253, 7.742, 8.163], [6.206, 11.064, 6.712]], "Zr": [[10.68, 1.127, 3.182], [3.313, 5.875, 3.204], [6.426, 9.074, 11.427], [11.143, 4.725, 1.622], [7.877, 5.153, 0.123]]}}, "structure_relaxed_by_dft": {"cubic_cell_side_angstrom": 11.384, "positions_angstrom": {"Hf": [[5.187, 2.654, 4.567], [3.24, 9.092, 5.683], [8.02, 2.931, 2.853], [2.321, 1.068, 4.397], [7.15, 4.992, 5.964], [5.116, 3.759, 1.416], [3.022, 6.631, 0.032], [2.772, 9.266, 1.582], [4.158, 6.007, 6.334], [5.027, 0.554, 1.677]], "O": [[11.03, 0.09, 7.481], [3.222, 4.933, 7.799], [5.732, 10.892, 0.0], [8.455, 6.51, 10.079], [10.071, 3.307, 2.769], [8.026, 5.86, 4.326], [8.473, 0.96, 2.837], [7.063, 7.004, 0.92], [8.202, 2.963, 0.713], [1.638, 6.665, 9.317], [11.201, 3.707, 11.172], [0.905, 5.875, 0.284], [6.602, 8.492, 9.544], [10.975, 7.723, 3.214], [8.127, 9.701, 0.862], [9.488, 5.718, 1.303], [6.028, 1.155, 5.535], [2.447, 1.154, 8.003], [6.966, 4.704, 2.07], [5.22, 4.314, 5.817], [1.743, 10.51, 9.407], [8.82, 4.021, 9.936], [3.386, 7.26, 4.921], [4.894, 10.023, 5.579], [2.357, 9.338, 3.719], [2.281, 8.545, 10.983], [8.118, 6.673, 7.383], [8.219, 10.263, 4.764], [5.931, 4.401, 10.875], [5.292, 6.687, 3.281], [10.168, 1.021, 5.092], [1.255, 4.995, 3.016], [4.371, 7.851, 7.376], [7.248, 3.372, 4.646], [2.495, 7.234, 2.002], [6.082, 2.245, 2.577], [7.931, 8.327, 3.125], [4.183, 3.948, 3.245], [3.369, 2.365, 5.77], [9.504, 1.272, 9.646], [3.315, 11.103, 1.219], [9.608, 9.21, 7.155], [0.786, 9.429, 1.468], [0.973, 0.082, 3.295], [2.272, 11.019, 5.846], [0.956, 2.5, 3.882], [4.451, 6.581, 9.982], [4.006, 1.128, 3.481], [5.423, 11.335, 8.118], [4.22, 2.922, 8.804], [4.492, 2.151, 0.499], [1.786, 9.023, 7.405], [1.3, 3.288, 8.932], [3.983, 5.393, 1.272], [6.235, 10.624, 2.669], [10.889, 5.369, 8.644], [10.933, 8.703, 9.852], [8.202, 0.181, 7.129], [2.864, 4.682, 10.443], [0.974, 3.116, 6.472], [8.437, 4.138, 7.292], [10.092, 10.405, 2.758], [4.482, 8.36, 0.78], [5.896, 5.467, 8.121], [2.575, 5.039, 5.237], [6.055, 6.726, 5.954], [10.839, 5.194, 5.309], [6.934, 9.152, 6.983], [10.535, 1.289, 0.955], [11.124, 9.707, 5.169]], "Sr": [[8.829, 10.22, 9.191], [9.698, 7.432, 5.31], [3.972, 0.642, 9.964], [10.014, 2.32, 7.288], [10.115, 8.122, 0.81]], "Ta": [[1.292, 8.561, 9.38], [8.068, 10.308, 2.764], [9.727, 2.359, 11.086], [2.707, 3.022, 7.514], [0.913, 4.224, 4.873], [4.681, 4.781, 9.427], [9.59, 10.676, 6.01], [9.033, 5.438, 8.623], [0.992, 4.867, 9.906], [1.417, 11.021, 7.599], [7.043, 6.659, 2.866], [0.353, 9.412, 3.359], [6.291, 7.668, 7.79], [6.281, 11.026, 6.581]], "Zr": [[10.664, 1.175, 3.102], [3.276, 5.889, 3.227], [6.249, 8.952, 0.096], [11.16, 4.774, 1.672], [7.848, 5.148, 0.11]]}}, "run_times": ["melt and quench on the learned potential PET-MAD-S 1.6 (with VASP's single points, to correct its pressure), 6 runs (101 to 104 atoms): 3,739 to 4,314 s each on 4 vCPUs (Intel Xeon).", "r²SCAN+rVV10 relaxation in VASP, 6 runs (101 to 104 atoms): 425 to 2,055 s each on 16 vCPUs (AMD EPYC, Intel Xeon).", "r²SCAN response to a field in VASP, 4 runs (101 to 104 atoms): 1,502 to 2,838 s each on 16 vCPUs (AMD EPYC, Intel Xeon).", "r²SCAN+rVV10 force constants in VASP, 4 runs (101 to 104 atoms): 664 to 1,543 s each on 16 vCPUs (AMD EPYC).", "r²SCAN+rVV10 elastic constants in VASP, 6 runs (101 to 104 atoms): 869 to 2,617 s each on 16 vCPUs (AMD EPYC, Intel Xeon).", "HSE06 levels in VASP, 4 runs (101 to 104 atoms): 237 to 562 s each on 16 vCPUs (AMD EPYC, Intel Xeon).", "r²SCAN optical spectrum in VASP, 4 runs (101 to 104 atoms): 622 to 1,370 s each on 16 vCPUs (AMD EPYC, Intel Xeon)."]}